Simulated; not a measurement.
{"formula": "ZnScTe", "space_group": "R-3m", "property": "Bader charges", "method": {"name": "r²SCAN+rVV10, with Bader's analysis of the density", "program": "our DFT code", "known_error": "In our tests on over 100 crystals, our DFT code's and VASP's mean charges of an element differed by 0.01 e in the median, and by about 0.3 e at most, in perchlorates, where our DFT code's match a calculation with all the electrons."}, "notes": ["A Bader charge is not an oxidation state: in a salt it's usually smaller, and in an alloy it also counts how the atoms share the space.", "Our own script averages the atoms' charges, and gives any maximum of the density on a bond between two like atoms of a non-metal or metalloid to those atoms.", "Electrons between the atoms, as in an electride, count as an atom's unless the density has a maximum there.", "The values leave out spin–orbit coupling."], "structure": {"cell": {"a": 4.335, "c": 28.237}, "sites": [["Zn", "6c", 0, 0, 0.1721], ["Sc", "6c", 0, 0, 0.4425], ["Te", "6c", 0, 0, 0.2736]], "relaxed_in": "r²SCAN+rVV10", "starting_structure": "a calculated one from the Alexandria database"}, "values": {"mean_charges_e": {"Zn": -0.6, "Sc": 1.59, "Te": -0.99}, "mean_basin_volumes_Å3": {"Zn": 19.2, "Sc": 12.0, "Te": 45.3}}, "ground_state": {"method": "r²SCAN+rVV10", "program": "our DFT code", "energy_above_hull_meV_per_atom": 116, "magnetic_order": "none"}, "run_times": {"this_property": ["Our DFT code, r²SCAN+rVV10 single point with Bader charges (6 atoms, 722 k-points): 26 s on 4 vCPUs (Intel Xeon)."]}}